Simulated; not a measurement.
{"formula": "CePd2Al", "space_group": "Pnma", "property": "orbital make-up of the electronic states", "method": {"name": "r²SCAN, with Löwdin's projections of the states", "program": "our DFT code", "known_error": "In our tests on 61 crystals, our DFT code and VASP agreed within 0.05 eV on a centre and 1 point on a share nine times in ten, but another choice of orbitals often changes a share by 10 to 60% of itself, and typically moves a centre by 0.1 eV, or by 0.3 for an early metal's d and 0.7 for a metal's p."}, "notes": ["Our DFT code projects the states on free atoms' orbitals, made orthogonal by Löwdin's method, and our own script averages over energy, so counts and shares are approximate.", "A shell's centre is the mean energy of the middle 80% of its filled states, over all its element's atoms, and its marks are the means around their 10% and 90% points. Its count includes its share of the bonds, so a formally empty shell has one too.", "Energies are from the Fermi level, and states are counted down to −12 eV, or −17 for Ce 5d and Al 3p. A shell may have gaps between its marks, so its centre is a mean and needn't be a level. Weight in a distant band can pull a mark far out, and the centre too.", "Densities of states are of both spins, and are converged to about 5%, except beside narrow peaks and in dips. Those at the Fermi level are averaged over about 0.1 eV, so beside a steep edge they take in its tail.", "The rest of the states lies in shells that aren't named, such as most elements' outer s, or in no orbital, as between the atoms. Most metals' empty p shells aren't projected on, so their neighbours' counts and shares take in part of that weight.", "The d shell of Ce is wide enough to take in part of the neighbours' states, so its weight in the filled states and at the Fermi level can be too high.", "These states are calculated without spin–orbit coupling, which would split Ce 4f.", "The remaining notes are on the crystal's structure and ground state.", "r²SCAN leaves the 4f electron of trivalent Ce at the Fermi level, which can make an insulator a metal. A partly filled 4f shell has several states in r²SCAN, and a calculation can end in one that is up to 0.1 eV per atom above the lowest.", "r²SCAN can give a metal moments that are too large, or that the real one lacks, and can choose the wrong order."], "caution": "The crystal's structure or ground state is in some doubt; see the notes after the results.", "structure": {"cell": {"a": 7.566, "b": 6.946, "c": 5.931}, "sites": [["Ce", "4c", 0.0352, 0.25, 0.1588], ["Pd", "8d", 0.1759, 0.0514, 0.5867], ["Al", "4c", 0.3806, 0.25, 0.8409]], "relaxed_in": "r²SCAN", "starting_structure": "a calculated one from the Materials Project"}, "values": {"filled_shells": {"Ce 5d": {"electrons_per_atom": 2.1, "centre_eV": -2.57, "lower_mark_eV": -5.4, "upper_mark_eV": -0.4}, "Ce 4f": {"electrons_per_atom": 1.2, "centre_eV": -0.33, "lower_mark_eV": -2.3, "upper_mark_eV": -0.1}, "Pd 4d": {"electrons_per_atom": 9.3, "centre_eV": -3.43, "lower_mark_eV": -4.7, "upper_mark_eV": -2.2}, "Al 3p": {"electrons_per_atom": 2.1, "centre_eV": -2.68, "lower_mark_eV": -4.9, "upper_mark_eV": -0.4}}, "states_at_the_fermi_level_per_eV_per_atom": 0.67, "mean_states_per_eV_per_atom_in_ranges_from_the_fermi_level": {"−1.5 to 0 eV": 0.59, "−0.3 to 0 eV": 1.11, "0 to 0.3 eV": 0.65, "0 to 1.5 eV": 1.39}, "shares_at_the_fermi_level_percent": {"Ce 4f": 40, "Al 3p": 20, "Ce 5d": 20, "Pd 4d": 10, "the rest": 11}, "states_at_the_fermi_level_per_eV_per_atom_of_its_element": {"Ce 5d": 0.53, "Ce 4f": 1.06, "Pd 4d": 0.14, "Al 3p": 0.53}}, "ground_state": {"method": "r²SCAN", "program": "our DFT code", "energy_above_hull_meV_per_atom": 0, "magnetic_order": "antiferromagnetic", "kind_of_order_is_decided_in_this_method": false}, "notes_on_the_results": {"notes": ["Within 1.5 eV of the Fermi level the density of states, per eV and atom and averaged over about 0.1 eV, is highest (5.01) at the upper end of that range. Within 1.5 eV of the Fermi level it is lowest (0.25) at −1.10 eV.", "The remaining notes are on the crystal's structure and ground state.", "One compound that might be among its lowest competing phases, CePdAl (from the Materials Project, space group Pmmn, with 42 atoms in its primitive cell), went uncalculated, so the energy above the hull may be too low.", "The magnetic order is undecided, since the lowest states are too close to rank with confidence."]}, "run_times": {"this_property": ["Our DFT code, r²SCAN single point with density of states, with its SCF unconverged (32 atoms, 90 k-points, 495-point k-mesh for the density of states, spin-polarised): 7.5 min on 16 vCPUs (AMD EPYC).", "Our DFT code, r²SCAN single point with density of states (32 atoms, 90 k-points, 495-point k-mesh for the density of states, spin-polarised): 17 min on 32 vCPUs (AMD EPYC).", "Together these used 11 vCPU-hours."]}}